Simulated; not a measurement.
{"formula": "Tl3PO4", "space_group": "P6_3", "property": "Bader charges", "method": {"name": "r²SCAN, with Bader's analysis of the density", "program": "our DFT code", "known_error": "In our tests on over 100 crystals, our DFT code's and VASP's mean charges of an element differed by 0.01 e in the median, and by about 0.3 e at most, in perchlorates, where our DFT code's match a calculation with all the electrons."}, "notes": ["A Bader charge is not an oxidation state: in a salt it's usually smaller, and in an alloy it also counts how the atoms share the space.", "Our own script averages the atoms' charges, and gives any maximum of the density on a bond between two like atoms of a non-metal or metalloid to those atoms.", "The values leave out spin–orbit coupling.", "The remaining notes are on the crystal's structure and ground state.", "The gap in r²SCAN is typically 20 to 30% too narrow, by our tests.", "With spin–orbit coupling a gap in r²SCAN is usually too narrow, so it needn't be nearer the real one than the gap without."], "values": {"mean_charges_e": {"Tl": 0.74, "P": 3.84, "O": -1.51}, "mean_basin_volumes_Å3": {"Tl": 32.0, "P": 2.9, "O": 15.1}}, "structure": {"cell": {"a": 8.527, "c": 5.088}, "sites": [["Tl", "6c", 0.0904, 0.3594, 0], ["P", "2b", "1/3", "2/3", 0.4871], ["O", "2b", "1/3", "2/3", 0.1794], ["O", "6c", 0.1383, 0.5374, 0.5829]], "relaxed_in": "r²SCAN", "starting_structure": "a calculated one from the Materials Project"}, "ground_state": {"method": "r²SCAN", "program": "our DFT code", "energy_above_hull_meV_per_atom": 0, "magnetic_order": "none"}, "run_times": {"this_property": ["Our DFT code, r²SCAN single point with Bader charges (16 atoms, 200 k-points): 46 s on 4 vCPUs (AMD EPYC)."]}}